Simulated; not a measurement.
{"formula": "SnTa3(PO4)6", "space_group": "R3", "property": "Mössbauer parameters", "of": {"nucleus": "119Sn"}, "method": {"name": "r²SCAN", "program": "dft", "known_error": "In our tests its isomer shifts missed 27 measured ones by 0.12 mm/s on average, and its splittings were typically a quarter off, and too large for tin(II)."}, "notes": ["The parameters are for atoms at rest. Velocities are for the γ ray of 23.87 keV. The splitting has the sign of eQVzz, for the excited level's tabulated quadrupole moment Q of −132 mb (Stone, IAEA, INDC(NDS)-0833, 2021).", "The hyperfine field rests on the calculated magnetic order, leaves out its orbital and dipolar parts, and isn't given as a value. At Sb in Pd₂MnSb it was 15% too large (Phys. Rev. C 13, OSTI 7362589).", "The isomer shift is against CaSnO₃ or SnO₂, from the density at the nucleus by a straight line that is fitted to the measured shifts of 27 sites. How well it ranks similar crystals hasn't been tested.", "Spin–orbit coupling is left out, which can move the gradients at and beside Sn and Ta. In our tests it moved some heavy elements' by next to nothing, and Bi's in Bi₂Se₃ by over half.", "The gradients are those of the magnetic state, whose order, uneven filling of the orbitals or slight distortion can give a site a gradient or an asymmetry that the structure's symmetry forbids.", "The remaining notes are on the crystal's structure and ground state.", "The magnetic orders were compared without spin–orbit coupling, which is strong on Ta, and can change which is lowest.", "r²SCAN can choose the wrong magnetic order, or give one to a crystal that really has none."], "caution": "The crystal's structure or ground state is in some doubt; see the notes after the results.", "values": {"sites": {"Sn": {"isomer_shift_mm_per_s": -0.37, "quadrupole_splitting_mm_per_s": -0.07, "Vzz_1e21_V_per_m2": 0.82, "asymmetry": 0, "Vzz_axis": "along c", "contact_hyperfine_field_T": null}}}, "structure": {"cell": {"a": 8.702, "c": 22.167}, "sites": [["Sn", "3a", 0, 0, -0.0007], ["Ta", "3a", 0, 0, 0.2152], ["Ta", "3a", 0, 0, 0.4995], ["Ta", "3a", 0, 0, 0.7137], ["P", "9b", 0.0016, 0.2872, 0.6076], ["P", "9b", 0.005, 0.7203, 0.1052], ["O", "9b", 0.0098, 0.1889, 0.5512], ["O", "9b", 0.0098, 0.1899, 0.2649], ["O", "9b", 0.0474, 0.8342, 0.7628], ["O", "9b", 0.0597, 0.8439, 0.0511], ["O", "9b", 0.1547, 0.6788, 0.1163], ["O", "9b", 0.1586, 0.6807, 0.8287], ["O", "9b", 0.1629, 0.4559, 0.3299], ["O", "9b", 0.1767, 0.4593, 0.6121]], "relaxed_in": "r²SCAN", "starting_structure": "a guess, made by putting other elements into another crystal's structure, and relaxing or resizing it with learned potentials"}, "ground_state": {"method": "r²SCAN", "program": "dft", "energy_above_hull_meV_per_atom": 3, "magnetic_order": "ferromagnetic", "kind_of_order_is_decided_in_this_method": false}, "notes_on_the_results": {"notes": ["At Sn the calculation gives a contact hyperfine field of +5.0 T, counted as positive along the crystal's net spin moment.", "By Löwdin's projections, Sn's valence shell holds 0.73 s and 1.36 p electrons, of which the p orbital along the axis of Vzz holds 0.45 electrons, and the two across it 0.45 each on average. These counts move charge from anions to cations, so they compare only between sites with like neighbours, and to about 0.03 electron. In our tests an imbalance of under 0.2 electron followed the gradient poorly. In a few test crystals an s electron was worth about +3.6 mm/s of shift, and a p electron −0.4.", "The remaining notes are on the crystal's structure and ground state.", "The magnetic order is undecided, since the lowest states are too close to rank with confidence.", "Without a U, the gap in r²SCAN of a compound with moments on an open d shell can be several times too narrow."]}, "run_times": {"this_property": ["r²SCAN single point with electric field gradients (34 atoms, 98 k-points, spin-polarised): 48 s on 16 vCPUs (AMD EPYC).", "r²SCAN single point (34 atoms, 98 k-points, spin-polarised): 74 s on 16 vCPUs (AMD EPYC).", "Together these used 33 vCPU-minutes."]}}